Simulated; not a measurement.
{"formula": "Hf2Al3", "space_group": "Fdd2", "property": "vacancy", "of": {"defect": "Al vacancy", "site": ["Al", "8a", 0, 0, 0.1347], "charge": 0}, "method": {"name": "r²SCAN supercell, relaxed in a fixed cell", "program": "dft", "known_error": "In 25 pure metals the vacancy's energy was 0.3 eV from the measured one on average and up to 1.1 eV off; no alloy or metallic compound was checked, and of magnetic compounds only two oxides, whose O vacancies were 0.3 and 0.9 eV too high."}, "notes": ["It is in a supercell of 60 atoms that repeats every 9.5 Å.", "Its cell was run without spin, so no moment was looked for.", "In the compound the chemical potential of Al is at most its element's, and wherever it is lower, the vacancy costs less by as much.", "An element's sites are numbered in the order in which the structure lists them.", "The values leave out spin–orbit coupling."], "structure": {"cell": {"a": 9.491, "b": 13.766, "c": 5.496}, "sites": [["Hf", "16b", 0.0665, 0.1971, 0], ["Al", "8a", 0, 0, 0.1347], ["Al", "16b", 0.068, 0.1147, 0.5084]], "relaxed_in": "r²SCAN", "starting_structure": "a calculated one from the Materials Project"}, "values": {"formation_energy_with_its_atom_put_in_its_element_eV": 2.39, "the_same_with_no_atom_moved_eV": 2.81, "element_as": "fcc Al (space group Fm-3m)", "change_of_net_moment_muB": null}, "ground_state": {"method": "r²SCAN", "program": "dft", "energy_above_hull_meV_per_atom": 20, "magnetic_order": "none"}, "notes_on_the_results": {"notes": ["Of the sites that DFT relaxed, the cheapest is Al1.", "Relaxing moves the nearest atoms: 4 Al by 0.23 Å inwards on average; 6 Hf by between 0.03 Å inwards and 0.15 Å outwards. The distances that shorten by 0.4 Å or more, to under 3.6 Å, are 2 Al–Al from 3.86 to 3.39 Å.", "A learned potential (PET-OMat) gave DFT its first guesses, and found no other low minimum by pushing the atoms around this vacancy. Also relaxed: Al2, 0.21 eV higher (its largest move is Al's 0.26 Å). That comparison is only on the relaxation's coarser k-points."]}, "run_times": {"this_property": ["The learned potential PET-OMat, relaxations of a supercell with a vacancy (59 atoms, 2 defect positions): 19 s on 16 vCPUs (Intel Xeon).", "r²SCAN relaxation in a fixed cell, 3 runs (3×3×3 k-mesh, 4 steps): from 63 s (60 atoms) to 96 s (59 atoms) on 16 vCPUs (AMD EPYC), summing to 4.1 min.", "r²SCAN single point, 4 runs: from 13 s (10 atoms, 864 k-points) to 3.1 min (59 atoms, 144 k-points) on 16 vCPUs (AMD EPYC), summing to 5.2 min.", "r²SCAN single point (10 atoms, 162 k-points): 12 s on 4 vCPUs (AMD EPYC).", "Together these used 2.6 vCPU-hours.", "Its runs, timed or not, include those on the perfect crystal, but not any shared ones behind its element's energy."]}}